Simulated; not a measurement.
{"material": "Fm-3m YB₁₂(110) on F-43m NiMnSb(110)", "family": "joints between two conductors", "design": {"substrate": "NiMnSb", "film": "YB12", "fit": 1}, "method": "One abrupt interface between two stoichiometric slabs in vacuum, at 0 K, with the film strained to the substrate. Indices are on the axes of each space group's standard setting. Each crystal was relaxed beforehand in r²SCAN+rVV10 in VASP. The learned potential PET-MAD ranked its faces and endings, and with D3 chose the arrangement, and but for magnetic metals and some other magnets set the film's thinning and inner displacements and each slab's far face, which DFT holds as they are. r²SCAN+rVV10 in our DFT code (PAW, 480 eV, dipole correction) relaxed up to 6 Å on each side of the interface, and the same atoms of each slab alone, for up to three pairs of endings. The values are those of the pair with the highest work of separation less the cost of its two cuts, which is the potential's less what the bare slabs gain in DFT.", "check_against_measurements": {"summary": "The works were compared with published values for 30 pairs. The 6 pairs of solid elements, whose values rest on estimated surface energies, were 0.27 J/m² off (root mean square), but the 24 of a metal on a carbide, nitride or boride, mostly measured as liquid drops and then raised by 28% (the median by which the solid metals' calculated surface energies exceed their liquids' measured surface tensions), were 1.3 J/m² too high on average, and their differences hardly beat predicting none (1.15 against 1.26 J/m²). The work functions of 41 faces, nearly all of elements, were 0.31 eV off, and 0.11 eV too low on average. Works between other compounds, and the distance, are unchecked. About a fifth of the library was added after this comparison: most of its magnets, ordered alloys and semimetals, every crystal of over 24 atoms, and those with Pr, Nd or a noble gas.", "properties": {"work of separation": {"bar": "missed, with an error in a change of 1.18 J/m², against a bar of 0.45 and 1.44 for predicting no change", "least_change_taken_as_resolved": "1.45 J/m²"}, "contact potential": {"bar": "missed, with an error in a change of 0.41 eV, against a bar of 0.30 and 0.82 for predicting no change", "least_change_taken_as_resolved": "0.45 eV"}}}, "warnings": ["r²SCAN often makes a magnetic metal's moments too large, as it may NiMnSb's.", "Nothing tests how far the two crystals would react in time, or whether this interface could be grown. Other faces, endings or oxygen contents can give very different values."], "substrate": {"formula": "NiMnSb", "space_group": "F-43m", "lattice_lengths_A": [5.867, 5.867, 5.867], "face": "(110)", "cells_in_the_ending": 1, "outer_planes_before_relaxing": "NiMnSb, NiMnSb at 2.1 Å", "on_the_relaxed_bare_face": "each element's outermost atom lies at a depth of 0.0 Å for Sb, 0.1 Å for Mn and 0.2 Å for Ni", "bare_work_function_eV": 4.52}, "film": {"formula": "YB12", "space_group": "Fm-3m", "lattice_lengths_A": [7.488, 7.488, 7.488], "face": "(110)", "cells_in_the_ending": 1, "outer_planes_before_relaxing": "B₅, B₅ at 0.9 Å, YB₂ at 1.8 Å, B₅ at 2.7 Å", "on_the_relaxed_bare_face": "each element's outermost atom lies at a depth of 0.0 Å for B and 1.8 Å for Y", "note": "The lattice lengths are the unstrained crystal's, and the bare levels the strained film's.", "bare_work_function_eV": 5.49}, "fit": "2 cells of YB₁₂(110) on 3 of NiMnSb(110), with [001] along [1-1-2], in 73.0 Å² and 158 atoms; the film is strained by −4.0% and −4.0% in the plane and +0.8% along its normal", "values": {"work_of_separation_J_per_m2": 2.98, "shortest_distance_across_A": 2.07, "contact_potential_eV": 0.97}, "standard_errors": {}, "definitions": {"work_of_separation_J_per_m2": "The energy to part the interface into two relaxed slabs, with the film still strained.", "shortest_distance_across_A": "The shortest distance between an atom of the substrate and one of the film.", "contact_potential_eV": "The film's work function less the substrate's, on the bare faces that join."}, "search": ["the learned potential PET-MAD, with D3's dispersion, relaxed 32 placings of 3 pairs of endings, and has a work of separation of 3.17 J/m² for this one", "NiMnSb ends, before relaxing and in one cell of its face, in NiMnSb, NiMnSb at 2.1 Å", "YB₁₂ ends, before relaxing and in one cell of its face, in B₅, B₅ at 0.9 Å, YB₂ at 1.8 Å, B₅ at 2.7 Å", "the potential has no spin, and was given Ti in place of Mn", "in the search, magnetic NiMnSb kept its bulk's structure throughout"], "other_endings": ["in the same DFT with YB₁₂ ending in YB₂, B₅ at 0.9 Å, B₅ at 1.8 Å, YB₂ at 2.6 Å, which ranks 0.87 J/m² behind: contact potential −1.38 eV and work of separation 2.17 J/m², with a bare work function of 3.14 eV for YB₁₂ and B–Ni nearest across (its joined cell's furthest atom, of B, moved 0.53 Å)", "in the same DFT with YB₁₂ ending in B₂, B₃ at 0.9 Å, YB₂ at 1.8 Å, B₅ at 2.6 Å (the cut goes through a plane of B₅, and leaves it partly filled, with B₂), which ranks 1.20 J/m² behind: contact potential +0.17 eV and work of separation 2.16 J/m², with a bare work function of 4.69 eV for YB₁₂ and B–Ni nearest across (its joined cell's furthest atom, of Ni, moved 1.82 Å; less sure, for a rearranged joined cell and a rearranged bare slab)"], "bonding": "shortest distance across 2.07 Å (B–Ni, the film's atom first); contacts within 1.17 times their covalent radii and 0.7 Å of both atoms' shortest: B–Ni 12.3 per nm² at 2.07–2.36 Å, B–Mn 12.3 per nm² at 2.18–2.58 Å, B–Sb 5.5 per nm² at 2.33–2.53 Å", "magnetism": ["bulk NiMnSb is ferromagnetic, with 3.9 µB on Mn and 4.0 µB for each formula unit, which came lowest from 9 collinear starts in VASP's r²SCAN before it was relaxed, by 77 meV for each magnetic atom; longer and non-collinear orders weren't tried, and the real crystal's may differ", "in our DFT code's spheres, which differ from VASP's, its magnetic atoms nearest the interface have 3.6 to 3.8 µB on Mn, against 4.0 µB on Mn at the bare face; inside the slab they have 3.9 µB on Mn", "with spins started as in the bulk, the joined cell has 74.7 µB, and its parts 73.7"], "moments_of_the_structures_atoms_bohr_magnetons": [4.03, 0.11, -0.11, 3.88, 0.16, -0.05, 3.86, 0.21, -0.06, 3.88, 0.24, -0.05, 3.89, 0.25, -0.04, 3.85, 0.21, -0.03, 4.03, 0.12, -0.11, 3.88, 0.16, -0.05, 3.86, 0.21, -0.06, 3.85, 0.25, -0.05, 3.84, 0.28, -0.05, 3.6, 0.18, -0.01, 4.03, 0.1, -0.11, 3.88, 0.15, -0.05, 3.87, 0.22, -0.06, 3.87, 0.25, -0.05, 3.88, 0.21, -0.04, 3.69, 0.24, -0.08, 0.0, 0.0, 0.0, 0.0, 0.0, 0.0, -0.0, 0.0, -0.0, -0.0, -0.0, 0.0, 0.0, -0.0, 0.0, 0.0, 0.0, -0.0, 0.0, -0.0, 0.0, -0.0, 0.0, -0.0, -0.0, 0.0, -0.0, 0.0, 0.0, -0.0, -0.0, 0.0, -0.0, 0.0, 0.01, 0.0, -0.0, -0.0, 0.0, 0.0, -0.0, -0.0, -0.0, 0.01, 0.01, 0.01, 0.0, -0.01, -0.02, -0.0, -0.0, 0.0, -0.0, 0.0, 0.0, 0.0, 0.0, 0.0, 0.0, -0.0, -0.0, 0.0, -0.0, 0.0, 0.0, -0.0, 0.0, -0.0, 0.0, -0.0, -0.0, 0.0, 0.0, 0.0, 0.0, -0.0, 0.0, -0.0, -0.0, 0.0, 0.0, 0.01, -0.0, -0.0, -0.0, -0.0, 0.01, -0.0, 0.0, 0.0, 0.0, 0.0, 0.01, 0.01, 0.01, 0.0, 0.0, 0.0, 0.01, 0.01, 0.02, -0.02, -0.01, -0.04], "structure": {"cell_A": [[4.148, 5.867, 0.0], [-8.297, 5.867, 0.0], [0.0, 0.0, 35.84]], "symbols": "Mn Ni Sb Mn Ni Sb Mn Ni Sb Mn Ni Sb Mn Ni Sb Mn Ni Sb Mn Ni Sb Mn Ni Sb Mn Ni Sb Mn Ni Sb Mn Ni Sb Mn Ni Sb Mn Ni Sb Mn Ni Sb Mn Ni Sb Mn Ni Sb Mn Ni Sb Mn Ni Sb Y B B B B B B B B B B B B Y B B B B B B B B B B B B Y B B B B B B B B B B B B Y B B B B B B B B B B B B Y B B B B B B B B B B B B Y B B B B B B B B B B B B Y B B B B B B B B B B B B Y B B B B B B B B B B B B", "substrate_atoms": 54, "positions_from_the_learned_potential_A": [[-2.07, 8.8, 6.88], [-4.15, 7.33, 6.88], [-2.07, 5.87, 6.88], [-4.15, 11.73, 8.95], [-2.07, 10.27, 8.95], [-4.15, 8.8, 8.95], [-2.07, 8.8, 11.03], [-4.15, 7.33, 11.03], [-6.22, 5.87, 11.03], [-4.15, 11.73, 13.1], [-2.07, 10.27, 13.1], [-4.15, 8.8, 13.1], [-2.07, 8.8, 15.18], [-4.15, 7.33, 15.18], [-6.22, 5.87, 15.18], [-4.15, 5.87, 17.25], [-2.07, 10.27, 17.25], [-4.15, 8.8, 17.25], [-6.22, 8.8, 6.88], [-0.0, 1.47, 6.88], [-6.22, 5.87, 6.88], [-0.0, 5.87, 8.95], [2.07, 4.4, 8.95], [-0.0, 2.93, 8.95], [-6.22, 8.8, 11.03], [-0.0, 1.47, 11.03], [2.07, 5.87, 11.03], [-0.0, 5.87, 13.1], [2.07, 4.4, 13.1], [-0.0, 2.93, 13.1], [-6.22, 8.8, 15.18], [-0.0, 1.47, 15.18], [2.07, 5.87, 15.18], [0.0, 0.0, 17.25], [2.07, 4.4, 17.25], [-0.0, 2.93, 17.25], [-2.07, 2.93, 6.88], [0.0, 7.33, 6.88], [2.07, 5.87, 6.88], [-4.15, 5.87, 8.95], [-2.07, 4.4, 8.95], [0.0, 8.8, 8.95], [-2.07, 2.93, 11.03], [0.0, 7.33, 11.03], [-2.07, 5.87, 11.03], [-4.15, 5.87, 13.1], [-2.07, 4.4, 13.1], [0.0, 8.8, 13.1], [-2.07, 2.93, 15.18], [0.0, 7.33, 15.18], [-2.07, 5.87, 15.18], [-0.0, 5.87, 17.25], [-2.07, 4.4, 17.25], [0.0, 8.8, 17.25], [-0.02, 7.47, 28.63], [-3.53, 5.56, 28.96], [-4.81, 6.46, 28.96], [-2.09, 8.94, 27.76], [-6.11, 6.15, 27.91], [-2.22, 5.86, 27.9], [-4.95, 7.79, 27.9], [-3.38, 4.22, 27.9], [-6.18, 4.66, 27.04], [-2.16, 7.35, 27.04], [-3.56, 8.35, 27.04], [-4.76, 3.67, 27.04], [-2.09, 4.54, 26.8], [-4.16, 6.01, 26.02], [-3.48, 9.92, 26.27], [-0.71, 7.96, 26.27], [-2.09, 4.54, 25.13], [-2.04, 7.48, 25.2], [-6.3, 4.53, 25.2], [-4.85, 3.51, 25.2], [-3.49, 8.51, 25.2], [-2.07, 6.06, 24.29], [-6.26, 5.95, 24.29], [-3.52, 4.01, 24.29], [-4.81, 8.0, 24.29], [-2.09, 8.94, 24.26], [-0.02, 7.47, 23.35], [-3.48, 5.53, 23.42], [-4.84, 6.48, 23.41], [-2.09, 8.94, 22.55], [-6.26, 5.95, 22.51], [-2.08, 6.07, 22.5], [-4.81, 8.0, 22.52], [-3.51, 4.01, 22.53], [-6.33, 4.53, 21.59], [-2.13, 7.48, 21.52], [-3.49, 8.59, 21.65], [-4.85, 3.54, 21.64], [-2.11, 4.55, 21.69], [-4.19, 6.0, 20.85], [-3.47, 9.9, 20.38], [-0.7, 7.97, 20.63], [-2.02, 4.52, 20.04], [-2.06, 7.4, 19.66], [-6.16, 4.73, 19.78], [-4.8, 3.67, 19.86], [-3.53, 8.23, 19.95], [-2.28, 5.85, 18.88], [-6.09, 6.17, 18.82], [-3.39, 4.36, 19.03], [-4.91, 7.67, 19.03], [-2.28, 9.1, 19.14], [-4.17, 10.4, 28.63], [0.62, 2.63, 28.96], [-0.66, 3.53, 28.96], [2.06, 6.01, 27.76], [-1.96, 3.22, 27.91], [1.93, 2.93, 27.9], [-0.8, 4.86, 27.9], [0.77, 1.29, 27.9], [-2.03, 1.73, 27.04], [1.99, 4.42, 27.04], [0.58, 5.42, 27.04], [-0.62, 0.73, 27.04], [-6.24, 7.47, 26.8], [-0.02, 3.07, 26.02], [0.67, 6.99, 26.27], [3.44, 5.03, 26.27], [-6.24, 7.47, 25.13], [2.11, 4.55, 25.2], [-2.15, 1.6, 25.2], [-0.7, 0.58, 25.2], [0.66, 5.58, 25.2], [2.07, 3.13, 24.29], [-2.11, 3.01, 24.29], [0.63, 1.08, 24.29], [-0.66, 5.07, 24.29], [2.06, 6.01, 24.26], [-4.16, 10.41, 23.47], [0.67, 2.59, 23.39], [-0.68, 3.55, 23.44], [2.04, 6.03, 22.53], [-2.07, 3.03, 22.51], [2.1, 3.15, 22.54], [-0.66, 5.03, 22.49], [0.61, 1.04, 22.52], [-2.07, 1.62, 21.57], [2.21, 4.58, 21.66], [0.68, 5.45, 21.51], [3.45, 6.35, 21.58], [-6.27, 7.49, 21.68], [-0.04, 3.04, 20.84], [0.64, 7.03, 20.72], [3.43, 5.0, 20.35], [-6.3, 7.48, 19.97], [1.85, 4.45, 19.98], [-2.19, 1.55, 19.68], [-0.66, 0.75, 19.75], [0.69, 5.67, 19.66], [1.96, 3.04, 19.08], [-2.2, 3.11, 19.11], [0.72, 1.3, 18.94], [-0.8, 5.07, 19.07], [2.3, 5.72, 18.92]], "relaxed_positions_A": [[-2.07, 8.8, 6.88], [-4.15, 7.33, 6.88], [-2.07, 5.87, 6.88], [-4.15, 11.73, 8.95], [-2.07, 10.27, 8.95], [-4.15, 8.8, 8.95], [-2.07, 8.8, 11.03], [-4.15, 7.33, 11.03], [-6.22, 5.87, 11.03], [-4.15, 11.73, 13.1], [-2.07, 10.27, 13.1], [-4.14, 8.79, 13.09], [-2.05, 8.78, 15.11], [-4.12, 7.29, 15.17], [-6.21, 5.83, 15.23], [-4.18, 5.97, 17.4], [-2.11, 10.27, 17.4], [-4.15, 8.86, 17.09], [-6.22, 8.8, 6.88], [0.0, 1.47, 6.88], [-6.22, 5.87, 6.88], [0.0, 5.87, 8.95], [2.07, 4.4, 8.95], [0.0, 2.93, 8.95], [-6.22, 8.8, 11.03], [0.0, 1.47, 11.03], [2.07, 5.87, 11.03], [0.01, 5.84, 13.07], [2.08, 4.39, 13.1], [0.0, 2.92, 13.1], [-6.21, 8.77, 15.12], [0.02, 1.44, 15.19], [2.11, 5.83, 15.2], [-0.02, 0.04, 17.41], [2.12, 4.4, 17.33], [0.1, 2.92, 17.2], [-2.07, 2.93, 6.88], [0.0, 7.33, 6.88], [2.07, 5.87, 6.88], [-4.15, 5.87, 8.95], [-2.07, 4.4, 8.95], [0.0, 8.8, 8.95], [-2.07, 2.93, 11.03], [0.0, 7.33, 11.03], [-2.07, 5.87, 11.03], [-4.14, 5.86, 13.1], [-2.07, 4.4, 13.1], [0.01, 8.8, 13.08], [-2.06, 2.92, 15.13], [0.04, 7.29, 15.11], [-2.05, 5.84, 15.21], [0.12, 6.04, 17.32], [-1.99, 4.38, 17.36], [0.0, 8.81, 17.09], [-0.03, 7.47, 28.67], [-3.54, 5.56, 29.0], [-4.82, 6.46, 29.0], [-2.1, 8.94, 27.81], [-6.12, 6.15, 27.95], [-2.23, 5.86, 27.95], [-4.96, 7.79, 27.94], [-3.39, 4.22, 27.94], [-6.19, 4.66, 27.08], [-2.17, 7.35, 27.08], [-3.58, 8.35, 27.08], [-4.78, 3.66, 27.08], [-2.1, 4.54, 26.84], [-4.17, 6.0, 26.06], [-3.49, 9.92, 26.31], [-0.72, 7.96, 26.31], [-2.1, 4.54, 25.18], [-2.05, 7.48, 25.25], [-6.31, 4.53, 25.25], [-4.86, 3.51, 25.25], [-3.5, 8.51, 25.25], [-2.08, 6.06, 24.33], [-6.27, 5.95, 24.33], [-3.53, 4.01, 24.33], [-4.82, 8.0, 24.33], [-2.1, 8.94, 24.3], [-0.03, 7.48, 23.4], [-3.51, 5.53, 23.46], [-4.86, 6.49, 23.44], [-2.09, 8.92, 22.56], [-6.29, 5.94, 22.54], [-2.12, 6.05, 22.52], [-4.82, 8.02, 22.56], [-3.52, 4.03, 22.55], [-6.36, 4.51, 21.61], [-2.13, 7.47, 21.56], [-3.5, 8.59, 21.65], [-4.87, 3.55, 21.64], [-2.07, 4.51, 21.72], [-4.21, 6.02, 20.84], [-3.5, 9.91, 20.39], [-0.73, 7.98, 20.6], [-2.02, 4.48, 20.04], [-2.12, 7.39, 19.71], [-6.17, 4.72, 19.73], [-4.82, 3.67, 19.84], [-3.59, 8.28, 19.88], [-2.31, 5.82, 18.96], [-6.12, 6.2, 18.84], [-3.38, 4.34, 19.04], [-4.94, 7.71, 18.96], [-2.3, 9.08, 19.08], [-4.18, 10.4, 28.67], [0.61, 2.62, 29.0], [-0.67, 3.52, 29.0], [2.05, 6.0, 27.81], [-1.97, 3.21, 27.95], [1.92, 2.93, 27.95], [-0.81, 4.85, 27.94], [0.75, 1.29, 27.94], [-2.04, 1.72, 27.08], [1.98, 4.42, 27.08], [0.57, 5.41, 27.08], [-0.63, 0.73, 27.08], [-6.25, 7.47, 26.84], [-0.03, 3.07, 26.06], [0.66, 6.98, 26.31], [3.43, 5.03, 26.31], [-6.25, 7.47, 25.18], [2.1, 4.55, 25.25], [-2.16, 1.6, 25.25], [-0.71, 0.57, 25.25], [0.65, 5.57, 25.25], [2.06, 3.13, 24.33], [-2.12, 3.01, 24.33], [0.61, 1.08, 24.33], [-0.67, 5.07, 24.33], [2.05, 6.0, 24.3], [-4.18, 10.41, 23.5], [0.64, 2.6, 23.44], [-0.71, 3.55, 23.44], [2.06, 6.0, 22.56], [-2.11, 2.99, 22.54], [2.07, 3.14, 22.56], [-0.66, 5.08, 22.54], [0.61, 1.07, 22.55], [-2.13, 1.58, 21.6], [2.14, 4.56, 21.65], [0.67, 5.55, 21.59], [3.45, 6.39, 21.6], [-6.25, 7.48, 21.71], [-0.03, 3.06, 20.86], [0.6, 7.03, 20.65], [3.42, 5.01, 20.37], [-6.26, 7.5, 19.99], [1.89, 4.41, 19.9], [-2.2, 1.54, 19.67], [-0.65, 0.78, 19.79], [0.68, 5.62, 19.7], [1.89, 2.98, 18.99], [-2.17, 3.09, 19.0], [0.73, 1.37, 18.98], [-0.8, 5.07, 19.04], [2.35, 5.73, 18.97]], "largest_force_eV_per_A": 0.066}, "run_times": ["structure search with the learned potential PET-MAD and D3 (158 atoms): 530 s on 16 vCPUs (AMD EPYC).", "r²SCAN+rVV10 relaxation of a slab in our DFT code, 9 runs (54 to 158 atoms): 65 to 1,886 s each on 16 vCPUs (AMD EPYC).", "r²SCAN+rVV10 single point of a slab in our DFT code, 3 runs (158 atoms): 328 to 438 s each on 60 vCPUs (AMD EPYC, Intel Xeon).", "r²SCAN+rVV10 single point of a slab in our DFT code, 4 runs (54 to 104 atoms): 53 to 189 s each on 16 vCPUs (AMD EPYC, Intel Xeon)."]}